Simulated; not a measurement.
{"formula": "ZrS2Br2", "space_group": "P-1", "property": "refractive index and optical absorption", "method": {"name": "r²SCAN+rVV10 by independent particles, moved to HSE06's gap, without excitons, local fields, phonons or spin–orbit coupling", "program": "dft", "known_error": "In our tests on 54 crystals with direct gaps over 1.2 eV, it missed the refractive index measured below the gap by 3% on average, while Abbe numbers were about a quarter too high, and absorption near the edge was often only half the measured."}, "notes": ["Local fields would lower the index and the absorption most for light polarised perpendicular to its layers. In our tests on four layered semiconductors, that index less the one within the layers was 0.2 to 0.6 too high, so a large birefringence may be half the real one, and a small one many times too small or of the wrong sign.", "The onsets share the error of HSE06's gap. In our tests on 150 semiconductors to which it gave 1 to 4 eV, HSE06 missed the measured gap by 0.3 eV on average, and was up to about 1 eV too narrow in ionic ones.", "Coordinates of k are in the reciprocal axes of the conventional cell.", "The remaining notes are on the crystal's structure and ground state.", "The gap in r²SCAN+rVV10 is typically 20 to 30% too narrow, by our tests."], "structure": {"cell": {"a": 6.745, "b": 6.908, "c": 7.214, "alpha": 66.9, "beta": 68, "gamma": 60.88}, "sites": [["Zr", "2i", 0.139, 0.2185, 0.0018], ["S", "2i", 0.0591, 0.585, 0.692], ["S", "2i", 0.2375, 0.4656, 0.1198], ["Br", "2i", 0.182, 0.9836, 0.7539], ["Br", "2i", 0.4084, 0.8406, 0.2458]], "relaxed_in": "r²SCAN+rVV10", "starting_structure": "a calculated one from the Open Quantum Materials Database"}, "values": {"refractive_index_at_long_wavelengths": 2.3, "electronic_permittivity": 5.27, "refractive_index_at_589_nm": 2.44, "refractive_index_at_589_nm_by_polarisation": {"at 45° from c": 2.39, "at 21° from a": 2.44, "at 23° from b": 2.5}, "birefringence_at_long_wavelengths": 0.08, "birefringence_at_589_nm": 0.11, "abbe_number": null, "onset_of_direct_absorption_at_1_per_μm_eV": 2.36, "onset_above_band_gap_eV": 0.09, "onset_of_direct_absorption_at_10_per_μm_eV": 3.7, "direct_absorption_at_589_nm_per_μm": 0, "efficiency_of_an_ideal_solar_cell_0.5_μm_thick_by_direct_absorption_percent": 13.7}, "ground_state": {"method": "r²SCAN+rVV10", "program": "dft", "energy_above_hull_meV_per_atom": 0, "magnetic_order": "none"}, "notes_on_the_results": {"notes": ["Every transition is moved up by 0.65 eV, which makes the least direct gap 2.32 eV, as in HSE06. The band gap in HSE06 is 2.26 eV, and without phonons nothing is absorbed between the two.", "The transition across r²SCAN+rVV10's least direct gap, at a point near k = (0.43, 0.26, −0.17), is weak: its Kane energy 2|p|²/m is 0.08 eV, as a mean over polarisations. The first transition at that point whose mean Kane energy is 1 eV or more lies 2.63 eV higher.", "Some polarisation reaches 1 per μm at 2.32 eV, and at 2.63 eV all of them do, a spread of 0.31 eV. The first polarisation lies at 17° from c and the last at 26° from b, 72° apart.", "Up to 9 eV, the mean ε₂, smoothed by 0.1 eV, has peaks of 2.6 at 4.1 eV and 9.2 at 5.6 eV.", "The mean index rises by 0.1386 from 656 to 486 nm, for an Abbe number of 10.4, which doesn't count, since the crystal absorbs at or near those wavelengths.", "Sunlight (AM1.5G) offers 9.5 mA/cm² above the band gap of 2.26 eV, of which a film 500 nm thick on a mirror, with no reflection at its front, absorbs 7.6 by direct transitions. With only the radiative loss of a perfect absorber with that gap, a film's efficiency would be 13.7%."]}, "run_times": {"this_property": ["HSE06 single point with band energies (10 atoms, 48 k-points, bands at 7 k-points): 10 s on 16 vCPUs (AMD EPYC).", "r²SCAN+rVV10 single point with independent-particle optics (10 atoms, 80 k-points, 96 bands, k·p interpolation between the k-points): 22 s on 16 vCPUs (Intel Xeon).", "r²SCAN+rVV10 single point with independent-particle optics (10 atoms, 80 k-points, 1 k-point for the optics, 29 empty bands): 23 s on 16 vCPUs (Intel Xeon).", "Together these used 15 vCPU-minutes."]}}